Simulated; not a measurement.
{"series": "XPS lines: interstitial H in a stack of Si₀.₇₅Ge₀.₂₅ on Si(001), by its depth at interface 1, the (001) interface of Si₀.₇₅Ge₀.₂₅ under Si", "what_changes": "its depth. The atom with the hole differs too, as each member says", "about": "These values are gathered from the members' own records, and the series may have further members that aren't given here. A pair of members is compared in the methods that have both. The methods disagree on it if two put it in opposite orders, each by more than any stated margin, and it's otherwise too close to tell if one is within that margin. Signs are counted likewise. A percentage is null where the mean size is within the margin. Agreement between methods doesn't show that they're right.", "quantities": [{"quantity": "the change that the defect makes in an atom's Si 2p binding energy, in eV, with the defect in charge +1", "methods_and_checks": ["XPS binding energies by ΔSCF in VASP 6.6.1, with plane waves to 420 eV and PAW potentials, in the screened hybrid HSE06, the meta-GGA r²SCAN and the GGA PBEsol, each self-consistent. A binding energy is the total energy with one core electron taken from one atom, less the ground state's, with the atoms held. The valence electrons relax about the hole. The hole is spherical and has no spin, and the other core electrons are frozen, so there are no multiplets, spin–orbit splittings, satellites or widths. The structures were relaxed beforehand in our DFT code's HSE06. The runs have the one k-point (¼, ¼, ¼). The electron leaves the cell, and the hole's periodic images are removed by this study's own solution of Komsa and Pasquarello's model, with the layers' calculated optical permittivities. That leaves a lone hole at its nearest interface, with the thick layer on each side going on for ever, and with any layer of under 8.5 Å between them as it is. No layer has free carriers. The defect has the lowest form that a search found near its site, from starts that were built by rule or proposed by learned potentials. It's named as it was built, and its bonds show what it became. Only a few of the added and near atoms have a hole. Most near ones were picked for a bond to an added atom or for the largest change of their potential in our DFT code, so they aren't typical. Each charge has the spin that a search for lower electronic states found in our DFT code, and keeps it with the hole. Of the charges that stayed at the defect, those given are up to three that HSE06 has lowest as the Fermi level crosses the gap of Si₀.₇₅Ge₀.₂₅, with the one at its top, and the neutral one of a bare O vacancy. None under −4 was tried, and those over +4 only for some impurities and added protons. The defect's own images are removed by that model too, with static permittivities, and its cell is lined up with the clean stack at the far atoms. Each binding energy is calculated as a difference from the same line in a gas, and put on an absolute scale by the measured Si 2p at 107.3 eV in SiH₄ (as given in Ozaki, arXiv:1607.05544, 2016). A shift uses no measured value. The valence edge of Si₀.₇₅Ge₀.₂₅ is its bulk's, at the layer's middle in the clean stack, in each functional's own bands, and a crystal's includes spin–orbit coupling. Its distance from this cell's last filled level is our DFT code's, with r²SCAN's for PBEsol. A measurement from the Fermi level is higher by that level's height over the edge. Against measurements, this study's HSE06 values (r²SCAN's at metals) were off on average by 0.32 eV (28.4%) in 55 shifts of atoms at interfaces or defects (with the right sign in 50 of the 51 of 0.3 eV or more), 0.33 eV (12.1%) in 16 shifts between layers (with the right sign in 16 of the 16 of 0.3 eV or more) and 0.42 eV (42% of a typical shift of 1 eV) in 38 lines counted from another element's or from a metal's Fermi level. Our marks are 25% with nine right signs in ten for each of the first two groups, and 0.5 eV for the third. By those, the first misses. Without GeO₂'s values, whose miss led us to change Ge's PAW file, the first group was 0.29 eV (26.6%) off, and the first misses. 49 more measured values have no calculated one. A measured peak's assignment to a bonding is itself often inferred, and some were measured on another shell, as Ga's and Ge's 3d. Of the shifts in the first two groups, Si's 36 were 0.20 eV (10.8%) off. As a test of the frozen core, HSE06's shifts between gas molecules were set against all-electron ΔSCF in PySCF: Si 2p was, on average over 5 shifts, 0.26 eV (12%) too large. Each value is one atom's, in one small model, and atoms of one bonding differ by a few tenths of an eV in a glass. The core is frozen but for the hole."], "members": [{"member": "interstitial H, 8.3 Å into the Si₀.₇₅Ge₀.₂₅ from interface 1: Si62, 4.1 Å from the defect's centre, with bonds to three Si and one Ge", "HSE06": 0.28, "r²SCAN": 0.27, "PBEsol": 0.23}, {"member": "interstitial H, 4.3 Å into the Si₀.₇₅Ge₀.₂₅ from interface 1: Si82, 4.7 Å from the defect's centre, with bonds to three Ge and one Si", "HSE06": 0.23, "r²SCAN": 0.21, "PBEsol": 0.18}, {"member": "interstitial H, 4.3 Å into the Si₀.₇₅Ge₀.₂₅ from interface 1: Si95, bonded to the added H, with bonds to two Si, one Ge and one H", "HSE06": 0.87}, {"member": "interstitial H, 2.7 Å into the Si₀.₇₅Ge₀.₂₅ from interface 1: Si82, 3.2 Å from the defect's centre, with bonds to three Ge and one Si", "HSE06": 0.38, "r²SCAN": 0.36, "PBEsol": 0.32}, {"member": "interstitial H, 1.3 Å into the Si from interface 1: Si126, 4.1 Å from the defect's centre, with bonds to four Si", "HSE06": 0.29, "r²SCAN": 0.28, "PBEsol": 0.24}, {"member": "interstitial H, 2.7 Å into the Si from interface 1: Si150, 3.1 Å from the defect's centre, with bonds to four Si", "HSE06": 0.39, "r²SCAN": 0.37, "PBEsol": 0.32}], "agreement": {"margin": 0.1, "all methods": {"on_each_member's_sign": {"agree": 5, "disagree": 0}, "on_each_pair's_order": {"agree": 2, "disagree": 0, "too_close_to_tell": 8}}, "r²SCAN against HSE06": {"on_each_member's_sign": {"agree": 5, "disagree": 0}, "on_each_pair's_order": {"agree": 2, "disagree": 0, "too_close_to_tell": 8}, "mean_difference": -0.016, "mean_absolute_difference_as_percent_of_the_mean_size": 5.1, "mean_absolute_difference_in_changes_between_members_as_percent_of_their_mean_size": null}, "PBEsol against HSE06": {"on_each_member's_sign": {"agree": 5, "disagree": 0}, "on_each_pair's_order": {"agree": 2, "disagree": 0, "too_close_to_tell": 8}, "mean_difference": -0.056, "mean_absolute_difference_as_percent_of_the_mean_size": 17.8, "mean_absolute_difference_in_changes_between_members_as_percent_of_their_mean_size": null}}}, {"quantity": "the change that the defect makes in an atom's Si 2p binding energy, in eV, with the defect in charge −1", "methods_and_checks": ["XPS binding energies by ΔSCF in VASP 6.6.1, with plane waves to 420 eV and PAW potentials, in the screened hybrid HSE06, the meta-GGA r²SCAN and the GGA PBEsol, each self-consistent. A binding energy is the total energy with one core electron taken from one atom, less the ground state's, with the atoms held. The valence electrons relax about the hole. The hole is spherical and has no spin, and the other core electrons are frozen, so there are no multiplets, spin–orbit splittings, satellites or widths. The structures were relaxed beforehand in our DFT code's HSE06. The runs have the one k-point (¼, ¼, ¼). The electron leaves the cell, and the hole's periodic images are removed by this study's own solution of Komsa and Pasquarello's model, with the layers' calculated optical permittivities. That leaves a lone hole at its nearest interface, with the thick layer on each side going on for ever, and with any layer of under 8.5 Å between them as it is. No layer has free carriers. The defect has the lowest form that a search found near its site, from starts that were built by rule or proposed by learned potentials. It's named as it was built, and its bonds show what it became. Only a few of the added and near atoms have a hole. Most near ones were picked for a bond to an added atom or for the largest change of their potential in our DFT code, so they aren't typical. Each charge has the spin that a search for lower electronic states found in our DFT code, and keeps it with the hole. Of the charges that stayed at the defect, those given are up to three that HSE06 has lowest as the Fermi level crosses the gap of Si₀.₇₅Ge₀.₂₅, with the one at its top, and the neutral one of a bare O vacancy. None under −4 was tried, and those over +4 only for some impurities and added protons. The defect's own images are removed by that model too, with static permittivities, and its cell is lined up with the clean stack at the far atoms. Each binding energy is calculated as a difference from the same line in a gas, and put on an absolute scale by the measured Si 2p at 107.3 eV in SiH₄ (as given in Ozaki, arXiv:1607.05544, 2016). A shift uses no measured value. The valence edge of Si₀.₇₅Ge₀.₂₅ is its bulk's, at the layer's middle in the clean stack, in each functional's own bands, and a crystal's includes spin–orbit coupling. Its distance from this cell's last filled level is our DFT code's, with r²SCAN's for PBEsol. A measurement from the Fermi level is higher by that level's height over the edge. Against measurements, this study's HSE06 values (r²SCAN's at metals) were off on average by 0.32 eV (28.4%) in 55 shifts of atoms at interfaces or defects (with the right sign in 50 of the 51 of 0.3 eV or more), 0.33 eV (12.1%) in 16 shifts between layers (with the right sign in 16 of the 16 of 0.3 eV or more) and 0.42 eV (42% of a typical shift of 1 eV) in 38 lines counted from another element's or from a metal's Fermi level. Our marks are 25% with nine right signs in ten for each of the first two groups, and 0.5 eV for the third. By those, the first misses. Without GeO₂'s values, whose miss led us to change Ge's PAW file, the first group was 0.29 eV (26.6%) off, and the first misses. 49 more measured values have no calculated one. A measured peak's assignment to a bonding is itself often inferred, and some were measured on another shell, as Ga's and Ge's 3d. Of the shifts in the first two groups, Si's 36 were 0.20 eV (10.8%) off. As a test of the frozen core, HSE06's shifts between gas molecules were set against all-electron ΔSCF in PySCF: Si 2p was, on average over 5 shifts, 0.26 eV (12%) too large. Each value is one atom's, in one small model, and atoms of one bonding differ by a few tenths of an eV in a glass. The core is frozen but for the hole."], "members": [{"member": "interstitial H, 3.6 Å into the Si₀.₇₅Ge₀.₂₅ from interface 1: Si82, bonded to the added H, with bonds to three Ge, one H and one Si", "HSE06": -0.43, "r²SCAN": -0.43, "PBEsol": -0.39}, {"member": "interstitial H, 3.6 Å into the Si₀.₇₅Ge₀.₂₅ from interface 1: Si95, 2.8 Å from the defect's centre, with bonds to two Ge and two Si", "HSE06": -0.28, "r²SCAN": -0.26, "PBEsol": -0.22}, {"member": "interstitial H, 2.3 Å into the Si₀.₇₅Ge₀.₂₅ from interface 1: Si107, 2.6 Å from the defect's centre, with bonds to four Si", "HSE06": -0.53, "r²SCAN": -0.51, "PBEsol": -0.43}, {"member": "interstitial H, 2.3 Å into the Si₀.₇₅Ge₀.₂₅ from interface 1: Si82, 4.2 Å from the defect's centre, with bonds to three Ge and one Si", "HSE06": -0.66, "r²SCAN": -0.63, "PBEsol": -0.54}, {"member": "interstitial H, 2.3 Å into the Si₀.₇₅Ge₀.₂₅ from interface 1: Si97, bonded to the added H, with bonds to four Si and one H", "HSE06": -0.42, "r²SCAN": -0.41, "PBEsol": -0.37}, {"member": "interstitial H, 1.9 Å into the Si from interface 1: Si125, 2.5 Å from the defect's centre, with bonds to four Si", "HSE06": -0.36, "r²SCAN": -0.36, "PBEsol": -0.3}, {"member": "interstitial H, 1.9 Å into the Si from interface 1: Si126, bonded to the added H, with bonds to four Si and one H", "HSE06": -0.43, "r²SCAN": -0.41, "PBEsol": -0.37}, {"member": "interstitial H, 1.9 Å into the Si from interface 1: Si140, 2.9 Å from the defect's centre, with bonds to four Si", "HSE06": -0.3, "r²SCAN": -0.28, "PBEsol": -0.24}, {"member": "interstitial H, 4.6 Å into the Si from interface 1: Si140, 2.6 Å from the defect's centre, with bonds to four Si", "HSE06": -0.52, "r²SCAN": -0.5, "PBEsol": -0.42}, {"member": "interstitial H, 4.6 Å into the Si from interface 1: Si145, 2.5 Å from the defect's centre, with bonds to four Si", "HSE06": -0.37, "r²SCAN": -0.36, "PBEsol": -0.31}, {"member": "interstitial H, 4.6 Å into the Si from interface 1: Si150, bonded to the added H, with bonds to four Si and one H", "HSE06": -0.43, "r²SCAN": -0.42, "PBEsol": -0.37}, {"member": "interstitial H, 7.3 Å into the Si from interface 1: Si165, bonded to the added H, with bonds to four Si and one H", "HSE06": -0.43, "r²SCAN": -0.42, "PBEsol": -0.37}, {"member": "interstitial H, 7.3 Å into the Si from interface 1: Si180, 2.6 Å from the defect's centre, with bonds to four Si", "HSE06": -0.52, "r²SCAN": -0.5, "PBEsol": -0.42}, {"member": "interstitial H, 7.8 Å into the Si₀.₇₅Ge₀.₂₅ from interface 2: Si56, 2.8 Å from the defect's centre, with bonds to four Si", "HSE06": -0.29, "r²SCAN": -0.28, "PBEsol": -0.23}, {"member": "interstitial H, 7.8 Å into the Si₀.₇₅Ge₀.₂₅ from interface 2: Si62, bonded to the added H, with bonds to three Si, one Ge and one H", "HSE06": -0.42, "r²SCAN": -0.41, "PBEsol": -0.38}, {"member": "interstitial H, 7.8 Å into the Si₀.₇₅Ge₀.₂₅ from interface 2: Si66, 2.4 Å from the defect's centre, with bonds to three Si and one Ge", "HSE06": -0.33, "r²SCAN": -0.33, "PBEsol": -0.28}], "agreement": {"margin": 0.1, "all methods": {"on_each_member's_sign": {"agree": 16, "disagree": 0}, "on_each_pair's_order": {"agree": 51, "disagree": 0, "too_close_to_tell": 69}}, "r²SCAN against HSE06": {"on_each_member's_sign": {"agree": 16, "disagree": 0}, "on_each_pair's_order": {"agree": 51, "disagree": 0, "too_close_to_tell": 69}, "mean_difference": 0.0131, "mean_absolute_difference_as_percent_of_the_mean_size": 3.1, "mean_absolute_difference_in_changes_between_members_as_percent_of_their_mean_size": 8.5}, "PBEsol against HSE06": {"on_each_member's_sign": {"agree": 16, "disagree": 0}, "on_each_pair's_order": {"agree": 51, "disagree": 0, "too_close_to_tell": 69}, "mean_difference": 0.0675, "mean_absolute_difference_as_percent_of_the_mean_size": 16.1, "mean_absolute_difference_in_changes_between_members_as_percent_of_their_mean_size": 21.6}}}]}